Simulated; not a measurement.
{"formula": "LiNO3·3H2O", "space_group": "Cmcm", "property": "Seebeck coefficient against doping and temperature", "of": {"carriers": "electrons"}, "method": {"name": "Boltzmann equation at a constant relaxation time, on HSE06's bands with spin–orbit coupling, as our own script fitted them to its levels and r²SCAN's", "program": "The DFT code and BoltzTraP2 26.3.1", "known_error": "In our only tests with gaps over 1 eV in r²SCAN, on three oxides and TiCoSb, whose gaps reach 2.2 eV, it fell short of all 14 measured coefficients, typically by a third."}, "notes": ["BoltzTraP2 interpolated the bands from 45 k-points that symmetry leaves distinct, and misses further points near the edges by about 1 meV.", "Each mass is that of one parabolic band with as many electrons and the same conductivity or Seebeck coefficient.", "The values without an axis are for grains of all orientations side by side.", "While one sign of carrier conducts, the coefficient depends on how the relaxation time changes with energy, and not on its length. The second set of values has scattering in proportion to the density of states, which in doped crystals missed measurements by more, nearly always falling short, and sometimes had the wrong sign.", "The highest power factor is sought among the dopings of 10¹⁷ to 10²¹ per cm³ that give the coefficient the carriers' own sign, and leave the Fermi level within 0.5 eV of the gap.", "Doping only moves the Fermi level in the static crystal's bands, which is crude at 10²¹ per cm³. Phonon drag and polarons are left out, and whether the crystal can be so doped or so heated isn't calculated.", "The remaining notes are on the crystal's structure and ground state.", "The gap in r²SCAN+rVV10 is typically 20 to 30% too narrow, by our tests."], "structure": {"cell": {"a": 6.492, "b": 12.566, "c": 5.933}, "sites": [["Li", "4a", 0, 0, 0], ["N", "4c", 0, 0.2161, 0.25], ["H", "8f", 0, 0.3056, 0.6195], ["H", "8g", 0.186, 0.5408, 0.25], ["H", "8g", 0.2041, 0.4171, 0.25], ["O", "4c", 0, 0.3168, 0.25], ["O", "4c", 0, 0.6476, 0.25], ["O", "8f", 0, 0.1684, 0.066], ["O", "8g", 0.2152, 0.982, 0.25]], "relaxed_in": "r²SCAN+rVV10", "starting_structure": "a measured one from the Crystallography Open Database"}, "values": {"net_doping_per_cm3": [1e+18, 1e+19, 1e+20, 1e+21], "seebeck_coefficient_microvolt_per_K": {"300 K": [-633, -435, -242, -83], "600 K": [-716, -517, -320, -133], "900 K": [-756, -558, -360, -165]}, "seebeck_coefficient_with_scattering_by_density_of_states_microvolt_per_K": {"300 K": [-575, -378, -188, -39], "600 K": [-660, -462, -266, -82], "900 K": [-708, -509, -311, -118]}, "seebeck_coefficient_by_axis_microvolt_per_K": {"a": {"300 K": [-643, -446, -253, -88], "600 K": [-725, -526, -329, -141], "900 K": [-772, -574, -376, -185]}, "b": {"300 K": [-625, -428, -234, -67], "600 K": [-696, -497, -300, -105], "900 K": [-730, -531, -333, -134]}, "c": {"300 K": [-635, -438, -245, -93], "600 K": [-727, -529, -333, -148], "900 K": [-766, -568, -370, -175]}}, "conductivity_over_relaxation_time_1e18_per_ohm_m_s": {"300 K": [0.0089, 0.089, 0.87, 7.3], "600 K": [0.0069, 0.069, 0.68, 5.7], "900 K": [0.0052, 0.051, 0.51, 4.4]}, "conductivity_over_relaxation_time_by_axis_1e18_per_ohm_m_s": {"a": {"300 K": [0.0052, 0.052, 0.52, 4.8], "600 K": [0.0044, 0.043, 0.43, 3.7], "900 K": [0.0034, 0.034, 0.34, 3.0]}, "b": {"300 K": [0.011, 0.1, 1.0, 7.7], "600 K": [0.0073, 0.073, 0.71, 5.4], "900 K": [0.0049, 0.049, 0.48, 3.8]}, "c": {"300 K": [0.011, 0.11, 1.1, 9.4], "600 K": [0.0091, 0.091, 0.9, 8.0], "900 K": [0.0072, 0.071, 0.71, 6.3]}}, "fermi_level_above_the_conduction_band_bottom_eV": {"300 K": [-0.13, -0.07, 0.0, 0.1], "600 K": [-0.32, -0.2, -0.07, 0.07], "900 K": [-0.53, -0.35, -0.17, 0.03]}, "conductivity_mass_in_electron_masses": {"300 K": [3.2, 3.2, 3.2, 3.9], "600 K": [4.1, 4.1, 4.1, 4.9], "900 K": [5.5, 5.5, 5.6, 6.5]}, "seebeck_mass_in_electron_masses": {"300 K": [2.9, 3.0, 3.0, 2.9], "600 K": [2.8, 2.8, 2.8, 2.6], "900 K": [2.5, 2.5, 2.5, 2.3]}, "highest_power_factor_over_relaxation_time_1e10_W_per_m_K2_s": {"300 K": 6.4, "600 K": 11, "900 K": 12}, "doping_at_that_power_factor_per_cm3": {"300 K": 4e+20, "600 K": 6e+20, "900 K": 7e+20}, "seebeck_coefficient_at_that_power_factor_microvolt_per_K": {"300 K": -147, "600 K": -178, "900 K": -191}, "gap_of_these_bands_eV": 5.45}, "ground_state": {"method": "r²SCAN+rVV10", "program": "dft", "energy_above_hull_meV_per_atom": 1, "magnetic_order": "none"}, "notes_on_the_results": {"notes": ["The bands are r²SCAN's, corrected by a fit to HSE06's own levels at 38 k-points. Near the edges the fit misses a point that is left out of it by about 2 meV, on average.", "The bands have a gap of 5.45 eV, against a gap of 3.95 eV in r²SCAN with spin–orbit coupling.", "Within 0.3 eV of their bottom, the conduction bands have minima at the zone-boundary point k = (0, 1, 0) (one valley) and at the zone-boundary point k = (0.5, 0.5, 0) (one valley, 0.29 eV higher). Here k is in the reciprocal axes of the conventional cell. Valleys with a barrier of under 15 meV between them count as one.", "The remaining notes are on the crystal's structure and ground state.", "Its volume ends 7% smaller than in the measured structure from which it began. The calculation leaves out thermal and zero-point expansion."]}, "run_times": {"this_property": ["r²SCAN single point (28 atoms, 48 k-points): 12 s on 4 vCPUs (AMD EPYC).", "r²SCAN single point (28 atoms, 160 k-points): 7 s on 16 vCPUs (AMD EPYC).", "r²SCAN single point with band energies (28 atoms, 48 k-points, bands at 63 k-points): 6 s on 16 vCPUs (AMD EPYC).", "r²SCAN single point with band energies (28 atoms, 48 k-points, bands at 8 k-points): 12 s on 4 vCPUs (AMD EPYC).", "r²SCAN+SOC single point with band energies, 3 runs (28 atoms, 48 k-points): from 9 s (bands at 8 k-points) to 21 s (bands at 49 k-points) on 16 vCPUs (AMD EPYC), summing to 47 s.", "Gaussian-process model of a hybrid's correction to the bands, 3 runs: 1 s each on 4 vCPUs (AMD EPYC), summing to 3 s.", "HSE06+SOC single point with band energies, 2 runs (28 atoms, 3×3×3 k-mesh, light settings): 86 s (bands at 12 k-points) and 1.7 min (bands at 18 k-points) on 16 vCPUs (AMD EPYC).", "BoltzTraP2, band interpolation and Boltzmann transport (28 atoms, 9 bands, 45 irreducible k-points): 5 s on 4 vCPUs (AMD EPYC).", "BoltzTraP2, band interpolation and search for valleys (28 atoms, 9 bands, 45 irreducible k-points): 2 s on 4 vCPUs (AMD EPYC).", "Together these used 68 vCPU-minutes."]}}